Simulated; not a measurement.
{"formula": "Pd3CuAl", "space_group": "Cmcm", "property": "relaxed structure and formation energy", "method": {"name": "r²SCAN", "program": "dft", "known_error": "On alloys and other crystals with few anions or none in our tests, it missed measured formation enthalpies by 0.05 eV per atom and volumes by 1.5% on average. Its competing phases and elements may have used any of our builds. Put on one zero, their energies agreed within 0.13 meV per atom in nine of ten, but about one magnetic run in fifty ended in another state."}, "notes": ["A learned potential took the relaxation's first steps, and DFT finished it. No distortion of lower symmetry was looked for, except any that an order of spins or orbitals brings, so the crystal may be unstable against one.", "The hull is built from a list of measured and predicted phases of these elements, in the same method. Most of those were relaxed by a learned potential and then loosely by DFT, which in a few left the potential's cell as it was.", "In our tests the cohesive energies of 22 transition metals missed by 0.4 eV per atom on average, and a compound carries its elements' errors in proportion.", "The states at the Fermi level are averaged over about 0.1 eV.", "A label such as Pd1 counts that element's sites, in the structure's order.", "The formation energy is relative to fcc Pd (ferromagnetic in r²SCAN, unlike the real metal; the moments lower that metal by about 10 meV per Pd atom), fcc Cu and fcc Al.", "Our list of phases has no other structure of this formula, so none was compared."], "values": {"formation_energy_eV_per_atom": -0.567, "energy_above_hull_meV_per_atom": 3, "cohesive_energy_eV_per_atom": 4.52, "band_gap_eV": 0.0, "states_at_fermi_level_per_eV_per_atom": 0.27, "unenhanced_sommerfeld_coefficient_mJ_per_K2_per_mol_of_atoms": 0.63, "density_g_per_cm3": 9.84, "volume_Å3_per_atom": 13.83, "magnetic_order": "none", "dimensions_of_bonding": 3, "is_polar": false, "nearest_neighbours_Å": {"Pd–Al": 2.54, "Pd–Cu": 2.55}, "neighbours": {"Pd1": "2 Al at 2.55 Å, 2 Cu at 2.56 Å and 8 Pd (2 at 2.82, 2 at 2.83 and 4 at 2.90 Å)", "Pd2": "4 Cu (2 at 2.60 and 2 at 2.61 Å), 4 Al at 2.62 Å and 4 Pd at 2.90 Å", "Pd3": "2 Al at 2.54 Å, 2 Cu at 2.55 Å and 8 Pd (2 at 2.83, 2 at 2.84 and 4 at 2.90 Å)", "Cu": "8 Pd at 2.55 to 2.61 Å and 4 Al at 2.90 Å", "Al": "8 Pd (2 at 2.54, 2 at 2.55 and 4 at 2.62 Å) and 4 Cu at 2.90 Å"}, "lowest_mixture_of_other_formulas": [{"formula": "Pd6CuAl2", "space_group": "Fmmm", "share_of_atoms": 0.45, "formation_energy_eV_per_atom": -0.614, "structure_is_from": "Alexandria"}, {"formula": "Pd4Cu3Al", "space_group": "I4/mmm", "share_of_atoms": 0.4, "formation_energy_eV_per_atom": -0.424, "structure_is_from": "Alexandria"}, {"formula": "Pd2Al", "space_group": "Pnma", "share_of_atoms": 0.15, "formation_energy_eV_per_atom": -0.828, "structure_is_from": "the Materials Project"}], "energy_above_that_mixture_meV_per_atom": 3}, "structure": {"cell": {"a": 4.102, "b": 16.448, "c": 4.099}, "sites": [["Pd", "4c", 0, 0.059, 0.25], ["Pd", "4c", 0, 0.2502, 0.25], ["Pd", "4c", 0, 0.4404, 0.25], ["Cu", "4c", 0, 0.8477, 0.25], ["Al", "4c", 0, 0.6508, 0.25]], "relaxed_in": "r²SCAN", "before_relaxation": {"source": "a calculated one from the Alexandria database", "space_group": "Cmcm", "cell": {"a": 4.148, "b": 16.623, "c": 4.148}, "sites": [["Pd", "4c", 0, 0.0591, 0.25], ["Pd", "4c", 0, 0.2499, 0.25], ["Pd", "4c", 0, 0.4404, 0.25], ["Cu", "4c", 0, 0.8477, 0.25], ["Al", "4c", 0, 0.6507, 0.25]]}}, "notes_on_the_results": {"notes": ["The relaxed crystal is itself among the listed phases, one from Alexandria.", "No lower state came from starting with parallel spins.", "Its electrons could fill whole bands, but these overlap the next by at least 1.23 eV."]}, "run_times": {"relaxation_and_ground_state": ["The learned potential PET-MAD, first guess at the structure, which DFT may not use (10 atoms): 14 s on 4 vCPUs (AMD EPYC).", "r²SCAN single point, 5 runs (10 atoms): from 11 s (280 k-points, light settings) to 25 s (630 k-points) on 4 vCPUs (AMD EPYC), summing to 82 s.", "r²SCAN relaxation, 2 runs (10 atoms, 6 steps): 10 s (270 k-points) and 15 s (630 k-points) on 16 vCPUs (AMD EPYC).", "r²SCAN single point with band energies (10 atoms, 320 k-points, bands at 258 k-points): 8 s on 16 vCPUs (AMD EPYC).", "Together these used 15 vCPU-minutes."]}}